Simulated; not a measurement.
{"formula": "Ti3Pd4Zn2", "space_group": "C2/m", "property": "orbital make-up of the electronic states", "method": {"name": "r²SCAN, with Löwdin's projections of the states", "program": "our DFT code", "known_error": "In our tests on 61 crystals, our DFT code and VASP agreed within 0.05 eV on a centre and 1 point on a share nine times in ten, but another choice of orbitals often changes a share by 10 to 60% of itself, and typically moves a centre by 0.1 eV, or by 0.3 for an early metal's d and 0.7 for a metal's p."}, "notes": ["Our DFT code projects the states on free atoms' orbitals, made orthogonal by Löwdin's method, and our own script averages over energy, so counts and shares are approximate.", "A shell's centre is the mean energy of the middle 80% of its filled states, over all its element's atoms, and its marks are the means around their 10% and 90% points. Its count includes its share of the bonds, so a formally empty shell has one too.", "In our tests against measurement (in arXiv:1505.05245 and arXiv:2007.11150), r²SCAN put the d states of Zn and Cd 1.6 to 3.2 eV too high.", "Energies are from the Fermi level, and states are counted down to −12 eV, or −17 for Ti 3d and Zn 3d. A shell may have gaps between its marks, so its centre is a mean and needn't be a level. Weight in a distant band can pull a mark far out, and the centre too.", "Densities of states are of both spins, and are converged to about 5%, except beside narrow peaks and in dips. Those at the Fermi level are averaged over about 0.1 eV, so beside a steep edge they take in its tail.", "The rest of the states lies in shells that aren't named, such as most elements' outer s, or in no orbital, as between the atoms. Most metals' empty p shells aren't projected on, so their neighbours' counts and shares take in part of that weight."], "structure": {"cell": {"a": 13.257, "b": 3.173, "c": 6.864, "beta": 109.82}, "sites": [["Ti", "2a", 0, 0, 0], ["Ti", "4i", 0.1324, 0, 0.6395], ["Pd", "4i", 0.2004, 0, 0.3157], ["Pd", "4i", 0.4846, 0, 0.69], ["Zn", "4i", 0.327, 0, 0.001]], "relaxed_in": "r²SCAN", "starting_structure": "a calculated one from the Alexandria database"}, "values": {"filled_shells": {"Ti 3d": {"electrons_per_atom": 2.9, "centre_eV": -2.29, "lower_mark_eV": -5.1, "upper_mark_eV": -0.3}, "Pd 4d": {"electrons_per_atom": 9.2, "centre_eV": -3.92, "lower_mark_eV": -5.3, "upper_mark_eV": -2.4}, "Zn 3d": {"electrons_per_atom": 9.9, "centre_eV": -7.74, "lower_mark_eV": -8.1, "upper_mark_eV": -7.3}}, "states_at_the_fermi_level_per_eV_per_atom": 0.49, "mean_states_per_eV_per_atom_in_ranges_from_the_fermi_level": {"−1.5 to 0 eV": 0.49, "−0.3 to 0 eV": 0.54, "0 to 0.3 eV": 0.55, "0 to 1.5 eV": 1.19}, "shares_at_the_fermi_level_percent": {"Ti 3d": 65, "Pd 4d": 13, "the rest": 22}, "states_at_the_fermi_level_per_eV_per_atom_of_its_element": {"Ti 3d": 0.96, "Pd 4d": 0.14, "Zn 3d": 0.009}}, "ground_state": {"method": "r²SCAN", "program": "our DFT code", "energy_above_hull_meV_per_atom": 55, "magnetic_order": "none"}, "notes_on_the_results": {"notes": ["Within 1.5 eV of the Fermi level the density of states, per eV and atom and averaged over about 0.1 eV, is highest (1.69) at +1.10 eV. Within 1.5 eV of the Fermi level it is lowest (0.28) at −0.40 eV."]}, "run_times": {"this_property": ["Our DFT code, r²SCAN single point with density of states (9 atoms, 864 k-points, 4,410-point k-mesh for the density of states): 80 s on 16 vCPUs (Intel Xeon)."]}}